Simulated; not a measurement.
{"formula": "Rb2TeS", "space_group": "Pnma", "property": "effective masses", "method": {"name": "r²SCAN+rVV10 without spin–orbit coupling or phonons, as the bare bands' conductivity masses, averaged over each edge's carriers at 300 K", "program": "The DFT code and BoltzTraP2 26.3.1", "known_error": "In our tests against HSE06 with spin–orbit coupling, r²SCAN's mean masses were 8% off for the electrons of 12 semiconductors and 13% off for the holes of nine, which were mostly too light."}, "notes": ["A carrier's mass is the harmonic mean over directions.", "The distance to the next band is the least at one k-point, among the states within 0.1 eV of the edge.", "Spin–orbit coupling on its heavy atoms can change the masses markedly.", "Coordinates of k are in the reciprocal axes of the conventional cell.", "The remaining notes are on the crystal's structure and ground state.", "The gap in r²SCAN+rVV10 is typically 20 to 30% too narrow, by our tests."], "values": {"electron_mass_mₑ": 1.4, "electron_masses_by_direction_mₑ": {"along a": 1.1, "along c": 1.4, "along b": 2.0}, "electron_density_of_states_mass_mₑ": 2.3, "effective_density_of_conduction_states_at_300_K_per_cm3": 9e+19, "conduction_bottom_at": "near k = (0, 0, 0.25)", "distance_to_the_next_conduction_band_eV": 0.01, "hole_mass_mₑ": 1.8, "hole_masses_by_direction_mₑ": {"along a": 1.2, "along b": 1.4, "along c": 7.0}, "hole_density_of_states_mass_mₑ": 2.4, "effective_density_of_valence_states_at_300_K_per_cm3": 9.1e+19, "valence_top_at": "Γ", "distance_to_the_next_valence_band_eV": 0.15}, "structure": {"cell": {"a": 9.154, "b": 9.547, "c": 6.529}, "sites": [["Rb", "8d", 0.1201, 0.0524, 0.2314], ["Te", "4c", 0.1336, 0.25, 0.7222], ["S", "4c", 0.3595, 0.25, 0.49]], "relaxed_in": "r²SCAN+rVV10", "starting_structure": "a calculated one from the Alexandria database"}, "ground_state": {"method": "r²SCAN+rVV10", "program": "dft", "energy_above_hull_meV_per_atom": 2, "magnetic_order": "none"}, "run_times": {"this_property": ["r²SCAN+rVV10 single point with band energies, 6 runs (16 atoms, 16 k-points): from 14 s (bands at 178 k-points) to 33 s (bands at 320 k-points) on 16 vCPUs, summing to 2.1 min.", "r²SCAN+rVV10 single point with band energies (16 atoms, 16 k-points, bands at 1 k-point): 19 s on 4 vCPUs (Intel Xeon).", "BoltzTraP2, band interpolation and Boltzmann transport (16 atoms, 10 bands, 505 irreducible k-points): 12 s on 4 vCPUs (AMD EPYC).", "Together these used 36 vCPU-minutes."]}}